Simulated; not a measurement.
{"formula": "Cd2Os(CN)6", "space_group": "P-31m", "property": "phonon spectrum", "method": {"name": "harmonic phonons by finite displacements in r²SCAN", "program": "The DFT code for the forces and phonopy 4.13 for the interpolation, with our own scripts for the force constants and sums", "known_error": "In our tests of r²SCAN on insulators without moments, the highest optical frequency at Γ, without any longitudinal shift, was typically 1.3% from the measured one (91 crystals) and the entropy at 298 K 1.2% (62), with nine in ten within about 6 and 4%, but one soft polar mode was 30% too low."}, "notes": ["The force constants are from frozen waves at 4 distinct wavevectors, on a superlattice that is at least 12 Å across.", "The LO–TO splitting is from Born charges and ε∞ found by perturbation theory with r²SCAN.", "The sums over the modes are given whether or not the crystal survives to each temperature, and leave out anharmonicity and thermal expansion.", "An instability between the calculated wavevectors could be missed, as could a weak one to a uniform strain.", "The Debye temperature is that of a Debye spectrum with the same mean frequency, and can lie far from the usual one, which rests on the sound waves.", "The dispersion's lines are in the reciprocal axes of the conventional cell, and run from Γ up to the wave that doubles the primitive cell. A point with * is interpolated, which is least sure for the lowest branches, and can make a real mode imaginary. At ζ = 0 the longitudinal modes have their shift for that direction.", "The values leave out spin–orbit coupling.", "The remaining notes are on the crystal's structure and ground state.", "The gap in r²SCAN is typically 20 to 30% too narrow, by our tests.", "With spin–orbit coupling a gap in r²SCAN is usually too narrow, so it needn't be nearer the real one than the gap without."], "structure": {"cell": {"a": 6.363, "c": 6.616}, "sites": [["Cd", "2c", "1/3", "2/3", 0], ["Os", "1b", 0, 0, 0.5], ["C", "6k", 0.2501, 0, 0.3153], ["N", "6k", 0.3864, 0, 0.1956]], "relaxed_in": "r²SCAN", "starting_structure": "a calculated one from the Open Quantum Materials Database"}, "values": {"has_imaginary_modes": false, "highest_frequency_cm-1": 2169, "optical_frequencies_at_gamma_cm-1": [72, 92, 92, 104, 104, 115, 144, 144, 159, 159, 170, 185, 187, 187, 241, 249, 249, 333, 362, 362, 396, 430, 430, 442, 481, 501, 501, 522, 522, 536, 536, 548, 557, 572, 591, 591, 2037, 2037, 2048, 2075, 2075, 2169], "frequencies_at_zone_boundary_cm-1": {"L": [45, 57, 64, 71, 74, 84, 91, 122, 128, 143, 153, 161, 163, 164, 165, 188, 202, 254, 257, 261, 322, 365, 366, 391, 434, 434, 462, 478, 500, 503, 519, 524, 525, 536, 543, 549, 575, 592, 598, 2036, 2047, 2062, 2075, 2103, 2167], "M": [56, 59, 69, 74, 74, 90, 99, 120, 127, 142, 143, 157, 173, 179, 181, 183, 187, 237, 259, 280, 303, 371, 376, 384, 434, 460, 464, 481, 498, 505, 513, 518, 523, 525, 545, 547, 572, 593, 603, 2037, 2049, 2073, 2078, 2083, 2167], "A": [58, 58, 61, 61, 76, 89, 107, 122, 122, 128, 128, 166, 166, 183, 192, 192, 212, 252, 252, 272, 274, 365, 365, 424, 460, 460, 466, 477, 496, 496, 514, 514, 522, 522, 537, 546, 578, 591, 591, 2046, 2046, 2066, 2066, 2113, 2167]}, "dispersion_cm-1": {"(ζ, 0, 0)": {"ζ = 0": [0, 0, 0, 72, 92, 104, 104, 107, 115, 144, 144, 159, 165, 170, 185, 187, 187, 241, 249, 269, 333, 362, 362, 396, 430, 430, 442, 481, 501, 501, 522, 524, 536, 536, 548, 557, 572, 591, 603, 2037, 2048, 2075, 2075, 2085, 2169], "ζ = 1/4*": [30, 48, 59, 74, 82, 94, 104, 109, 114, 145, 146, 162, 168, 173, 181, 187, 195, 223, 265, 271, 320, 367, 370, 390, 433, 439, 453, 482, 500, 503, 521, 523, 525, 534, 547, 552, 572, 592, 603, 2039, 2046, 2075, 2076, 2084, 2168], "ζ = 1/2": [56, 59, 69, 74, 74, 90, 99, 120, 127, 142, 143, 157, 173, 179, 181, 183, 187, 237, 259, 280, 303, 371, 376, 384, 434, 460, 464, 481, 498, 505, 513, 518, 523, 525, 545, 547, 572, 593, 603, 2037, 2049, 2073, 2078, 2083, 2167]}, "(ζ, ζ, 0)": {"ζ = 0": [0, 0, 0, 72, 92, 104, 104, 107, 115, 144, 144, 159, 165, 170, 185, 187, 187, 241, 249, 269, 333, 362, 362, 396, 430, 430, 442, 481, 501, 501, 522, 524, 536, 536, 548, 557, 572, 591, 603, 2037, 2048, 2075, 2075, 2085, 2169], "ζ = 1/3*": [55, 69, 69, 72, 72, 91, 109, 109, 135, 140, 140, 146, 164, 182, 182, 190, 228, 235, 235, 289, 289, 375, 375, 383, 449, 455, 455, 481, 502, 502, 520, 520, 526, 526, 531, 544, 572, 598, 598, 2038, 2059, 2059, 2083, 2083, 2166], "ζ = 1/2": [56, 59, 69, 74, 74, 90, 99, 120, 127, 142, 143, 157, 173, 179, 181, 183, 187, 237, 259, 280, 303, 371, 376, 384, 434, 460, 464, 481, 498, 505, 513, 518, 523, 525, 545, 547, 572, 593, 603, 2037, 2049, 2073, 2078, 2083, 2167]}, "(0, 0, ζ)": {"ζ = 0": [0, 0, 0, 72, 92, 92, 104, 104, 124, 144, 144, 159, 159, 185, 187, 187, 211, 241, 249, 249, 333, 362, 362, 396, 430, 430, 443, 481, 501, 501, 522, 522, 536, 536, 548, 557, 578, 591, 591, 2037, 2037, 2075, 2075, 2111, 2169], "ζ = 1/4*": [35, 35, 56, 74, 76, 76, 115, 115, 119, 138, 138, 164, 164, 184, 188, 188, 212, 249, 251, 251, 309, 364, 364, 412, 442, 442, 452, 480, 501, 501, 521, 521, 526, 526, 547, 548, 578, 591, 591, 2041, 2041, 2071, 2071, 2112, 2168], "ζ = 1/2": [58, 58, 61, 61, 76, 89, 107, 122, 122, 128, 128, 166, 166, 183, 192, 192, 212, 252, 252, 272, 274, 365, 365, 424, 460, 460, 466, 477, 496, 496, 514, 514, 522, 522, 537, 546, 578, 591, 591, 2046, 2046, 2066, 2066, 2113, 2167]}}, "density_of_states": {"bin_width_cm-1": 200, "percent_of_modes": [36, 17, 33, 1, 0, 0, 0, 0, 0, 0, 13]}, "mean_frequency_cm-1": 546, "mean_frequency_by_element_cm-1": {"Cd": 108, "Os": 166, "C": 747, "N": 554}, "debye_temperature_of_the_mean_frequency_K": 1047, "widest_gap_cm-1": 1429, "branch_groups": [{"branches": 21, "range_cm-1": [0, 333], "kinetic_energy_percent": {"N": 46, "Cd": 28, "C": 14, "Os": 12}}, {"branches": 3, "range_cm-1": [362, 424], "kinetic_energy_percent": {"C": 58, "N": 41}}, {"branches": 3, "range_cm-1": [430, 466], "kinetic_energy_percent": {"N": 48, "C": 41, "Os": 10}}, {"branches": 1, "range_cm-1": [477, 482], "kinetic_energy_percent": {"C": 80, "N": 20}}, {"branches": 2, "range_cm-1": [495, 505], "kinetic_energy_percent": {"C": 73, "N": 26}}, {"branches": 6, "range_cm-1": [513, 557], "kinetic_energy_percent": {"C": 67, "N": 32}}, {"branches": 1, "range_cm-1": [571, 578], "kinetic_energy_percent": {"C": 82, "N": 10}}, {"branches": 2, "range_cm-1": [591, 603], "kinetic_energy_percent": {"C": 78, "N": 14}}, {"branches": 5, "range_cm-1": [2032, 2113], "kinetic_energy_percent": {"C": 56, "N": 44}}, {"branches": 1, "range_cm-1": [2165, 2169], "kinetic_energy_percent": {"C": 58, "N": 42}}], "zero_point_energy_meV_per_atom": 101.5, "vibrational_free_energy_meV_per_atom": {"50 K": 101, "100 K": 99, "200 K": 88, "298 K": 70, "600 K": -18, "1000 K": -184}, "vibrational_entropy_J_per_K_mol_atoms": {"50 K": 2.3, "100 K": 6.6, "200 K": 14.4, "298 K": 20.7, "600 K": 34.2, "1000 K": 45.4}, "isochoric_heat_capacity_J_per_K_mol_atoms": {"50 K": 4.1, "100 K": 8.4, "200 K": 14.3, "298 K": 17.4, "600 K": 20.9, "1000 K": 22.8}, "isochoric_specific_heat_at_298_K_J_per_g_K": 0.457, "mean_on_site_force_constant_N_per_m": {"Cd": 101, "Os": 632, "C": 699, "N": 598}, "rms_displacement_along_one_axis_at_298_K_Å": {"Cd": 0.105, "Os": 0.086, "C": 0.105, "N": 0.13}, "rms_displacement_along_one_axis_at_0_K_Å": {"Cd": 0.042, "Os": 0.032, "C": 0.061, "N": 0.071}, "rms_displacement_by_axis_at_298_K_Å": {"Cd": {"c": 0.112, "perpendicular to c": 0.101}, "Os": {"c": 0.077, "perpendicular to c": 0.09}, "C": {"c": 0.099, "perpendicular to c": 0.107}, "N": {"c": 0.128, "perpendicular to c": 0.131}}}, "ground_state": {"method": "r²SCAN", "program": "dft", "energy_above_hull_meV_per_atom": 114, "magnetic_order": "none"}, "notes_on_the_results": {"notes": ["The optical frequencies at Γ are without the shift of the longitudinal modes, which takes none above the highest.", "The zone's boundary is listed only where a wave doubles the cell. The softest mode there has 46% of its kinetic energy on Cd and 35% on Os."]}, "run_times": {"this_property": ["r²SCAN single point (15 atoms, 96 k-points): 11 s on 4 vCPUs (AMD EPYC).", "r²SCAN single point, 44 runs: from 8 s (15 atoms, 96 k-points) to 34 s (30 atoms, 48 k-points) on 16 vCPUs (AMD EPYC), summing to 12 min.", "r²SCAN DFPT permittivity and Born charges with their ground state (15 atoms, 81 k-points, further k-points of its own for the field's response): 16 s on 16 vCPUs (AMD EPYC).", "phonopy, phonon spectrum and thermal properties from given force constants (15 atoms): 5 s on 4 vCPUs (AMD EPYC).", "phonopy, phonon density of states from given force constants (15 atoms): 3 s on 4 vCPUs (AMD EPYC).", "phonopy, phonon dispersion from given force constants (15 atoms): 2 s on 4 vCPUs (AMD EPYC).", "Together these used 3.3 vCPU-hours."]}}